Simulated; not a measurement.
{"formula": "K8(H6TeO6)(P8O24)·2H2O", "space_group": "P-1", "property": "electric field gradients and quadrupole couplings", "method": {"name": "r²SCAN", "program": "dft", "known_error": "In our tests on 74 crystals, 83 quadrupole couplings of various elements lay typically 10% from the measured ones, and within 25% four times in five, though small ones can be far off."}, "notes": ["The gradients are for atoms at rest. Vzz is the tensor's principal value of largest size. A coupling is the size of eQVzz/h, for the isotope's tabulated quadrupole moment Q (Stone, IAEA, INDC(NDS)-0833, 2021). A site's number counts its element's sites in the structure's order.", "Spin–orbit coupling is left out, which can move the gradients at and beside Te. In our tests it moved some heavy elements' by next to nothing, and Bi's in Bi₂Se₃ by over half.", "Our tests had no ²H. Where water or a CH₃, NH₃ or NH₄ group turns, a measured coupling is an average, and can be far smaller.", "The remaining notes are on the crystal's structure and ground state.", "The gap in r²SCAN is typically 20 to 30% too narrow, by our tests."], "caution": "Some of these results are doubtful; see the notes after them.", "structure": {"cell": {"a": 7.539, "b": 10.64, "c": 11.283, "alpha": 66.97, "beta": 79.85, "gamma": 71.48}, "sites": [["K", "2i", 0.0778, 0.6179, 0.0218], ["K", "2i", 0.1594, 0.5871, 0.355], ["K", "2i", 0.2592, 0.1087, 0.5623], ["K", "2i", 0.3668, 0.0843, 0.151], ["H", "2i", 0.0496, 0.6597, 0.7096], ["H", "2i", 0.1501, 0.8903, 0.8366], ["H", "2i", 0.179, 0.1589, 0.84], ["H", "2i", 0.1597, 0.34, 0.2613], ["H", "2i", 0.3004, 0.8253, 0.0646], ["P", "2i", 0.2887, 0.805, 0.4669], ["P", "2i", 0.3721, 0.3202, 0.6713], ["P", "2i", 0.4313, 0.4209, 0.8652], ["P", "2i", 0.4353, 0.7191, 0.7207], ["Te", "1a", 0, 0, 0], ["O", "2i", 0.024, 0.9035, 0.8812], ["O", "2i", 0.0428, 0.1681, 0.8627], ["O", "2i", 0.0422, 0.3662, 0.2207], ["O", "2i", 0.1022, 0.8098, 0.4379], ["O", "2i", 0.2076, 0.3813, 0.5911], ["O", "2i", 0.264, 0.9308, 0.0254], ["O", "2i", 0.2956, 0.3657, 0.9697], ["O", "2i", 0.2944, 0.7315, 0.6222], ["O", "2i", 0.358, 0.9332, 0.4225], ["O", "2i", 0.3664, 0.8457, 0.76], ["O", "2i", 0.3631, 0.6478, 0.1223], ["O", "2i", 0.3666, 0.3195, 0.3299], ["O", "2i", 0.379, 0.4364, 0.7267], ["O", "2i", 0.3878, 0.5876, 0.8419], ["O", "2i", 0.3902, 0.1791, 0.7777], ["O", "2i", 0.4383, 0.6816, 0.4211]], "relaxed_in": "r²SCAN", "starting_structure": "a measured one from the Crystallography Open Database"}, "values": {"sites": {"K1": {"Vzz_1e21_V_per_m2": 1.21, "asymmetry": 0.12, "Vzz_axis": "at 60° to its shortest bond (to O)", "isotope": "39K", "quadrupole_coupling_size_MHz": 1.76, "highest_NQR_line_MHz": 0.884}, "K2": {"Vzz_1e21_V_per_m2": 1.74, "asymmetry": 0.12, "Vzz_axis": "at 58° to its shortest bond (to O)", "isotope": "39K", "quadrupole_coupling_size_MHz": 2.53, "highest_NQR_line_MHz": 1.27}, "K3": {"Vzz_1e21_V_per_m2": -1.89, "asymmetry": 0.64, "Vzz_axis": "towards a neighbouring O", "isotope": "39K", "quadrupole_coupling_size_MHz": 2.76, "highest_NQR_line_MHz": 1.47}, "K4": {"Vzz_1e21_V_per_m2": 1.65, "asymmetry": 0.49, "Vzz_axis": "at 66° to its shortest bond (to O)", "isotope": "39K", "quadrupole_coupling_size_MHz": 2.41, "highest_NQR_line_MHz": 1.25}, "H1": {"Vzz_1e21_V_per_m2": 4.2, "asymmetry": 0.11, "isotope": "2H", "quadrupole_coupling_size_MHz": 0.29, "highest_NQR_line_MHz": 0.226}, "H2": {"Vzz_1e21_V_per_m2": 3.12, "asymmetry": 0.11, "isotope": "2H", "quadrupole_coupling_size_MHz": 0.216, "highest_NQR_line_MHz": 0.168}, "H3": {"Vzz_1e21_V_per_m2": 2.87, "asymmetry": 0.13, "isotope": "2H", "quadrupole_coupling_size_MHz": 0.199, "highest_NQR_line_MHz": 0.155}, "H4": {"Vzz_1e21_V_per_m2": 3.44, "asymmetry": 0.13, "isotope": "2H", "quadrupole_coupling_size_MHz": 0.238, "highest_NQR_line_MHz": 0.186}, "H5": {"Vzz_1e21_V_per_m2": 2.92, "asymmetry": 0.15, "isotope": "2H", "quadrupole_coupling_size_MHz": 0.202, "highest_NQR_line_MHz": 0.159}, "P1": {"Vzz_1e21_V_per_m2": -9.27, "asymmetry": 0.41}, "P2": {"Vzz_1e21_V_per_m2": -7.8, "asymmetry": 0.44}, "P3": {"Vzz_1e21_V_per_m2": -8.25, "asymmetry": 0.53}, "P4": {"Vzz_1e21_V_per_m2": -7.7, "asymmetry": 0.52}, "Te": {"Vzz_1e21_V_per_m2": -4.54, "asymmetry": 0.74}, "O1": {"Vzz_1e21_V_per_m2": -12.8, "asymmetry": 0.86, "isotope": "17O", "quadrupole_coupling_size_MHz": 7.94, "highest_NQR_line_MHz": 2.15}, "O2": {"Vzz_1e21_V_per_m2": -12.5, "asymmetry": 0.9, "isotope": "17O", "quadrupole_coupling_size_MHz": 7.72, "highest_NQR_line_MHz": 2.08}, "O3": {"Vzz_1e21_V_per_m2": -14.2, "asymmetry": 0.84, "isotope": "17O", "quadrupole_coupling_size_MHz": 8.79, "highest_NQR_line_MHz": 2.39}, "O4": {"Vzz_1e21_V_per_m2": 7.63, "asymmetry": 0.05, "isotope": "17O", "quadrupole_coupling_size_MHz": 4.72, "highest_NQR_line_MHz": 1.42}, "O5": {"Vzz_1e21_V_per_m2": 7.7, "asymmetry": 0.12, "isotope": "17O", "quadrupole_coupling_size_MHz": 4.77, "highest_NQR_line_MHz": 1.43}, "O6": {"Vzz_1e21_V_per_m2": -12.8, "asymmetry": 0.84, "isotope": "17O", "quadrupole_coupling_size_MHz": 7.92, "highest_NQR_line_MHz": 2.15}, "O7": {"Vzz_1e21_V_per_m2": 7.73, "asymmetry": 0.18, "isotope": "17O", "quadrupole_coupling_size_MHz": 4.78, "highest_NQR_line_MHz": 1.43}, "O8": {"Vzz_1e21_V_per_m2": 13.1, "asymmetry": 0.48, "isotope": "17O", "quadrupole_coupling_size_MHz": 8.13, "highest_NQR_line_MHz": 2.34}, "O9": {"Vzz_1e21_V_per_m2": 7.7, "asymmetry": 0.02, "isotope": "17O", "quadrupole_coupling_size_MHz": 4.77, "highest_NQR_line_MHz": 1.43}, "O10": {"Vzz_1e21_V_per_m2": 8.08, "asymmetry": 0.08, "isotope": "17O", "quadrupole_coupling_size_MHz": 5.0, "highest_NQR_line_MHz": 1.5}, "O11": {"Vzz_1e21_V_per_m2": 7.87, "asymmetry": 0.33, "isotope": "17O", "quadrupole_coupling_size_MHz": 4.87, "highest_NQR_line_MHz": 1.43}, "O12": {"Vzz_1e21_V_per_m2": 7.87, "asymmetry": 0.13, "isotope": "17O", "quadrupole_coupling_size_MHz": 4.87, "highest_NQR_line_MHz": 1.46}, "O13": {"Vzz_1e21_V_per_m2": 13.4, "asymmetry": 0.39, "isotope": "17O", "quadrupole_coupling_size_MHz": 8.29, "highest_NQR_line_MHz": 2.42}, "O14": {"Vzz_1e21_V_per_m2": 13.2, "asymmetry": 0.44, "isotope": "17O", "quadrupole_coupling_size_MHz": 8.16, "highest_NQR_line_MHz": 2.37}, "O15": {"Vzz_1e21_V_per_m2": 7.75, "asymmetry": 0.09, "isotope": "17O", "quadrupole_coupling_size_MHz": 4.8, "highest_NQR_line_MHz": 1.44}, "O16": {"Vzz_1e21_V_per_m2": 13.3, "asymmetry": 0.4, "isotope": "17O", "quadrupole_coupling_size_MHz": 8.25, "highest_NQR_line_MHz": 2.4}}}, "ground_state": {"method": "r²SCAN", "program": "dft", "energy_above_hull_meV_per_atom": 26, "magnetic_order": "none"}, "notes_on_the_results": {"notes": ["Where the asymmetry is near 1, Vzz's sign and axis say little.", "The remaining notes are on the crystal's structure and ground state.", "Learned potentials relaxed some other structures of this formula and put them higher, and DFT didn't calculate them, so one may still be lower."]}, "run_times": {"this_property": ["r²SCAN single point with electric field gradients (59 atoms, 60 k-points): 35 s on 16 vCPUs (AMD EPYC)."]}}